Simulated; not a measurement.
{"formula": "Fe5Se4", "space_group": "I4/m", "property": "magnetocrystalline anisotropy and orbital moments", "method": {"name": "r²SCAN with spin–orbit coupling, in the projected form, by second variation, summed by tetrahedra, without the spins' canting", "program": "dft", "known_error": "On 20 ferromagnetic metals in our tests, given their measured structures and orders, it had the measured easy direction for 16 and the anisotropy constant within a factor of two for 10, but another order can reverse its sign. r²SCAN has no unique form for spins that can tilt. On 60 random magnets with small cells, in the DFT code but with smearing, older PAW data and coarser k-meshes, the spin–orbit part in its multicollinear form, which we trust less, differed from the projected form's by a median of 21%, and had the other sign for 6."}, "notes": ["In the calculated order, spins are parallel out to 3.47 Å, and opposed in all of the Fe2–Fe2 pairs at 3.58 Å and in none of the Fe1–Fe1 pairs at 3.90 Å. An element's sites are numbered as they come in the structure. The real crystal's pattern can be another.", "Spin–orbit coupling is added to the collinear state by second variation. In r²SCAN the spin moments within atomic spheres are Fe1 ±2.64, Fe2 ±3.05, Se ±0.03 μB.", "The anisotropy is for 0 K, and includes the dipolar energy. We haven't tested the orbital moments against measurements.", "The remaining notes are on the crystal's structure and ground state.", "r²SCAN can give a metal moments that are too large, or that the real one lacks, and can choose the wrong order.", "r²SCAN puts the magnetic metals Cr, Fe and Co too low in energy beside many of their compounds, so this crystal's energy above the hull may be too high."], "values": {"anisotropy_constant_MJ_per_m3": 0.48, "anisotropy_energy_meV_per_magnetic_atom": 0.092, "easy_axis": "c", "direction_is_clear_of_the_k_point_error": true, "orbital_moments_μB": {"spins along c": {"Fe1": 0.06, "Fe2": 0.062, "Se": 0.0}, "spins along a": {"Fe1": 0.07, "Fe2": 0.066, "Se": -0.005}}}, "structure": {"cell": {"a": 8.866, "c": 3.903}, "sites": [["Fe", "2a", 0, 0, 0], ["Fe", "8h", 0.3335, 0.3971, 0], ["Se", "8h", 0.0678, 0.2725, 0]], "relaxed_in": "r²SCAN", "starting_structure": "a calculated one from the Alexandria database"}, "ground_state": {"method": "r²SCAN", "program": "dft", "energy_above_hull_meV_per_atom": 100, "magnetic_order": "antiferromagnetic"}, "notes_on_the_results": {"notes": ["The easy axis is c. Spins at right angles to it, along a, cost 0.092 meV per magnetic atom more, so K = 0.48 MJ/m³, to within about 0.02 from the k-points and how they are summed.", "In meV per magnetic atom, the energy along a less that along c is made of +0.043 from spin–orbit coupling in second variation with smearing, −0.007 from removing the smearing and +0.056 from the dipolar fields between the atoms (without a sample's shape). Half the change in each element's spin–orbit energy is Fe +0.019, Se +0.020. That splits what two elements cause together equally between them, and would add up to the first part if second order were exact.", "Orbital moments are means over a site's atoms, projected on orthogonalised (Löwdin) atomic orbitals, in second variation, and positive where parallel to the atom's spin.", "The dipolar part is summed over the spin density of the run without spin–orbit coupling. It leaves out each atom's field on itself, taking an atom to be all the points that lie nearest to it. With touching spheres as the atoms, it would be +0.057 meV per magnetic atom, in place of +0.056.", "In its projected form, r²SCAN sees the spin density only along the direction that is being tested, so a tilt of the spins away from that direction has no exchange field. Symmetry lets the spins cant when they lie along some of these directions. The projected form leaves out the energy of that canting, which can exceed the whole anisotropy, and reverse its sign.", "The finest k-mesh has 1,440 points. The directions' energies are summed on it by tetrahedra, which have no smearing but converge more slowly with the k-mesh. The density, the spin and orbital moments and the elements' shares have a Gaussian smearing of 0.1 eV. The PAW data and the cutoff, of 561 eV, are the defaults of the DFT code."]}, "run_times": {"this_property": ["r²SCAN single point (18 atoms, 180 k-points, spin-polarised): 23 s on 8 vCPUs (Intel Xeon).", "NumPy and SciPy, dipolar sum over the spin density: 6 s on 8 vCPUs (Intel Xeon).", "r²SCAN single point with force-theorem magnetic anisotropy, continued from the converged state (18 atoms, 180 k-points, 1,440-point k-mesh for the non-self-consistent bands, spin-polarised): 6.4 min on 8 vCPUs (Intel Xeon).", "Together these used 55 vCPU-minutes."]}}